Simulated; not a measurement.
{"formula": "AgZnCo2F8", "space_group": "Cmmm", "property": "electronic permittivity and Born charges", "method": {"name": "HSE06 perturbation theory, with the ions held, on the structure from r²SCAN+U (U = 2.3 eV on Co), in its magnetic order and averaged over that order's domains", "program": "dft", "known_error": "In our tests of HSE06 on 15 magnetic insulators, beside four in which it gave no value or didn't finish, the electronic permittivity was typically 6% from the measured one, and no crystal's mean error was much over 10%, except in two compounds of Eu, whose values were 20 and 51% too high, but no tested crystal had a moment on a 4d or 5d metal."}, "notes": ["The indices and the reflectance, at normal incidence, hold well below the gap and above the vibrations, and the polarisability is by Clausius and Mossotti's relation. A single permittivity is a mean over directions, and the single index and the reflectance follow from the mean electronic permittivity. The principal indices are listed lowest first, and the birefringence is their spread.", "Tensors have x along a and y in the plane of a and b, and a Born tensor is that of the atom at its site's listed position, with a row for each direction of the field. An element's sites are numbered in the structure's order.", "The structure's stability wasn't tested in HSE06.", "The remaining notes are on the crystal's structure and ground state.", "r²SCAN+U can choose the wrong magnetic order, or give one to a crystal that really has none."], "caution": "Some of these results are doubtful; see the notes after them.", "structure": {"cell": {"a": 6.71, "b": 6.651, "c": 6.611}, "sites": [["Ag", "2a", 0, 0, 0], ["Zn", "2d", 0, 0, 0.5], ["Co", "4l", 0, 0.5, 0.2594], ["F", "4i", 0, 0.3155, 0], ["F", "4j", 0, 0.3037, 0.5], ["F", "8o", 0.206, 0, 0.2743]], "relaxed_in": "r²SCAN+U (U = 2.3 eV on Co)", "starting_structure": "a calculated one from the Alexandria database"}, "values": {"electronic_permittivity": 3.09, "refractive_index": 1.76, "principal_refractive_indices": [1.682, 1.751, 1.84], "birefringence": 0.157, "reflectance_below_the_gap": 0.076, "electronic_polarisability_Å3_per_formula_unit": 14.5, "electronic_permittivity_tensor": [[3.07, 0, 0], [0, 3.39, 0], [0, 0, 2.83]], "born_charges_e": [{"site": "Ag", "mean": 2.41, "tensor": [[2.07, 0, 0], [0, 3.06, 0], [0, 0, 2.11]]}, {"site": "Zn", "mean": 2.35, "tensor": [[2.07, 0, 0], [0, 2.38, 0], [0, 0, 2.6]]}, {"site": "Co", "mean": 2.24, "tensor": [[2.4, 0, 0], [0, 2.01, 0], [0, 0, 2.32]]}, {"site": "F1", "mean": -1.12, "tensor": [[-0.57, 0, 0], [0, -1.93, 0], [0, 0, -0.85]]}, {"site": "F2", "mean": -1.2, "tensor": [[-0.69, 0, 0], [0, -1.46, 0], [0, 0, -1.44]]}, {"site": "F3", "mean": -1.16, "tensor": [[-1.61, 0, -0.06], [0, -0.67, 0], [0.14, 0, -1.19]]}]}, "ground_state": {"method": "r²SCAN+U", "program": "dft", "energy_above_hull_meV_per_atom": 30, "magnetic_order": "antiferromagnetic"}, "notes_on_the_results": {"notes": ["Where the gap without exact exchange is narrow or closed, as it is here, HSE06's electronic permittivity can be far off.", "The remaining notes are on the crystal's structure and ground state.", "In its magnetic order, a distortion shifts atoms by up to 0.01 Å, which is averaged out in the structure that is given.", "The crystal has moments on Ag, which has no U, and in our tests on such compounds the gap in r²SCAN+U was typically a third of HSE06's."]}, "run_times": {"this_property": ["HSE06 single point (24 atoms, 30 k-points, spin-polarised): 30 min on 16 vCPUs (Intel Xeon).", "HSE06 DFPT permittivity and Born charges with their ground state (24 atoms, 30 k-points, further k-points of its own for the field's response, spin-polarised): 26 min on 32 vCPUs (Intel Xeon).", "Together these used 22 vCPU-hours."]}}